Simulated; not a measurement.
{"formula": "C10H18N4O2", "space_group": "P2_12_12", "property": "refractive index and optical absorption", "method": {"name": "r²SCAN+rVV10 by independent particles, moved to HSE06's gap, without excitons, local fields, phonons or spin–orbit coupling", "program": "dft", "known_error": "In our tests on three crystals of molecules or rare-gas atoms the refractive index was 6 to 9% too high, partly because their relaxed cells are denser than the measured ones."}, "notes": ["The onsets rest on HSE06's gap, which is too narrow in such crystals, and leave out excitons, which lower a real edge and so take back much of that error, or reverse it. In our two tests, that gap lay 0.3 and 0.4 eV above the measured edge of absorption.", "Coordinates of k are in the reciprocal axes of the conventional cell.", "The remaining notes are on the crystal's structure and ground state.", "In a crystal of molecules, the gap in r²SCAN+rVV10 was typically 35 to 45% narrower than by G₀W₀ in our tests."], "caution": "The crystal's structure or ground state is in some doubt; see the notes after the results.", "structure": {"cell": {"a": 7.049, "b": 9.553, "c": 7.738}, "sites": [["C", "4c", 0.1187, 0.2057, 0.0983], ["C", "4c", 0.12, 0.675, 0.7079], ["C", "4c", 0.189, 0.9255, 0.6291], ["C", "4c", 0.2261, 0.6017, 0.8553], ["C", "4c", 0.2323, 0.2774, 0.372], ["H", "4c", 0.0334, 0.8648, 0.4098], ["H", "4c", -0.0008, 0.1573, 0.0314], ["H", "4c", -0.0159, 0.35, 0.2591], ["H", "4c", -0.0019, 0.7337, 0.7564], ["H", "4c", 0.0682, 0.602, 0.6104], ["H", "4c", 0.1759, 0.2896, 0.0162], ["H", "4c", 0.1361, 0.5768, 0.9654], ["H", "4c", 0.2103, 0.004, 0.1904], ["H", "4c", 0.2047, 0.248, 0.5068], ["O", "4c", 0.2332, 0.015, 0.7358], ["N", "4c", 0.0598, 0.9431, 0.5021], ["N", "4c", 0.0602, 0.2596, 0.2685]], "relaxed_in": "r²SCAN+rVV10", "starting_structure": "a measured one from the Crystallography Open Database"}, "values": {"refractive_index_at_long_wavelengths": 1.64, "electronic_permittivity": 2.69, "refractive_index_at_589_nm": 1.66, "refractive_index_at_589_nm_by_polarisation": {"along a": 1.64, "along b": 1.65, "along c": 1.68}, "birefringence_at_long_wavelengths": 0.035, "birefringence_at_589_nm": 0.037, "abbe_number": 59, "onset_of_direct_absorption_at_1_per_μm_eV": 5.98, "onset_above_band_gap_eV": 0.18, "onset_of_direct_absorption_at_10_per_μm_eV": 6.3, "direct_absorption_at_589_nm_per_μm": 0, "efficiency_of_an_ideal_solar_cell_0.5_μm_thick_by_direct_absorption_percent": 0.0}, "ground_state": {"method": "r²SCAN+rVV10", "program": "dft", "energy_above_hull_meV_per_atom": 162, "magnetic_order": "none"}, "notes_on_the_results": {"notes": ["Every transition is moved up by 1.21 eV, which makes the least direct gap 5.85 eV, as in HSE06. The band gap in HSE06 is 5.80 eV, and without phonons nothing is absorbed between the two.", "The transition across r²SCAN+rVV10's least direct gap, at the zone-boundary point k = (0, 0, 0.5), is forbidden or nearly so: its Kane energy 2|p|²/m is under 0.01 eV. The first transition at that point whose mean Kane energy is 1 eV or more lies 0.84 eV higher.", "Some polarisation reaches 1 per μm at 5.96 eV, and at 6.05 eV all of them do, a spread of 0.09 eV. By axis, it is first reached at 6.00 eV along a, 6.05 eV along b and 5.96 eV along c.", "Up to 13 eV, the mean ε₂, smoothed by 0.1 eV, has peaks of 0.97 at 7.2 eV, 1.7 at 7.7 eV, 0.80 at 8.3 eV and 1.7 at 9.1 eV.", "The remaining notes are on the crystal's structure and ground state.", "Its volume ends 10% smaller and its cell's a ends 8% shorter than in the measured structure from which it began. The calculation leaves out thermal and zero-point expansion."]}, "run_times": {"this_property": ["HSE06 single point with band energies (68 atoms, 12 k-points, bands at 6 k-points): 35 s on 16 vCPUs (Intel Xeon).", "r²SCAN+rVV10 single point with independent-particle optics (68 atoms, 36 k-points, 232 bands, k·p interpolation between the k-points): 61 s on 16 vCPUs (Intel Xeon).", "r²SCAN+rVV10 single point with independent-particle optics (68 atoms, 36 k-points, 1 k-point for the optics, 101 empty bands): 27 s on 16 vCPUs (Intel Xeon).", "Together these used 33 vCPU-minutes."]}}